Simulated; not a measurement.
{"formula": "Cs2NaFeCl6", "space_group": "Fm-3m", "property": "relaxed structure and ground state", "method": {"name": "rVV10", "program": "VASP 6.6.1", "in_general": "The crystal is relaxed with density functional theory in VASP, a plane-wave PAW code, using rVV10, a nonlocal van der Waals functional, with spin. DFT starts from a learned potential's guess (PET-MAD or PET-OMat) where that lies near the starting structure, and from the starting structure too where the guess goes far. A few collinear magnetic orders are tried wherever a moment survives, and the relaxation keeps the starting symmetry unless such an order lowers it. All this is at 0 K, for perfectly ordered crystals, without zero-point energy, spin–orbit coupling or a Hubbard U. VASP gives the energies, forces and stresses, and our own optimiser moves the atoms and the cell, with the stress corrected for the finite cutoff.", "caveats": ["This functional's exchange is a GGA's, which makes a magnetic insulator's gap far too narrow, or closes it. In our test rev-vdW-DF2 gave NiCl₂ 1.0 eV, where HSE06 gave 4.2."]}, "notes": ["This functional's exchange is a GGA's, which makes a magnetic insulator's gap far too narrow, or closes it. In our test rev-vdW-DF2 gave NiCl₂ 1.0 eV, where HSE06 gave 4.2."], "values": {"volume_Å3_per_atom": 27.38, "density_g_per_cm3": 3.38, "formation_energy_eV_per_atom": -1.725, "band_gap_eV": 0.72, "least_direct_gap_eV": 0.72, "magnetic_order": "antiferromagnetic", "net_spin_moment_μB_per_formula_unit": 0.0, "largest_atomic_spin_moment_μB": 3.83}, "structure": {"cell": {"a": 10.307}, "sites": [["Cs", "8c", 0.25, 0.25, 0.25], ["Na", "4a", 0, 0, 0], ["Fe", "4b", 0.5, 0.5, 0.5], ["Cl", "24e", 0.2653, 0, 0]], "relaxed_in": "rVV10", "starting_structure": "a measured one from the Crystallography Open Database", "before_relaxation": {"space_group": "Fm-3m", "cell": {"a": 10.34}, "sites": [["Cs", "8c", 0.25, 0.25, 0.25], ["Na", "4a", 0, 0, 0], ["Fe", "4b", 0.5, 0.5, 0.5], ["Cl", "24e", 0.2696, 0, 0]]}}, "measured": ["Measured at 300 K: a = 10.340 Å (Wei et al., Journal of Materials Chemistry C, 2017; COD 7236989). The relaxed volume is 0.9% smaller. In the measured cell, the relaxed fractional coordinates put every atom within 0.05 Å of its measured place."], "notes_on_the_results": {"notes": ["Relaxed Cs₂NaFeCl₆: space group Fm-3m, 10 atoms in the primitive cell, 27.38 Å³ per atom, 3.38 g/cm³", "Neighbours: Cs has 12 Cl at 3.65 Å [CsCl₁₂ cuboctahedron]. Na has 6 Cl at 2.73 Å [NaCl₆ octahedron]. Fe has 6 Cl at 2.42 Å [FeCl₆ octahedron]. Cl has 1 Fe at 2.42 Å, 1 Na at 2.73 Å and 4 Cs at 3.65 Å.", "Formation energy: −1.725 eV per atom, from bcc Cs (space group Im-3m), bcc Na (space group Im-3m), ferromagnetic bcc Fe (space group Im-3m) and Cl₂ molecules.", "Magnetism: antiferromagnetic, with no net moment. Spins are opposed in 2/3 of the Fe–Fe pairs at 7.29 Å and in none at 10.31 Å. The spins form alternating (100) layers, 5.2 Å apart. The moments within atomic spheres, whose radii are about 0.4 of each atom's shortest bond and so grow with it, are Fe ±3.83, Cl ±0.12 μB.", "This is the lowest state found from 15 collinear starts. On one structure close to the final one, rougher runs with fewer k-points give the states these energies in meV per Fe, by the share of Fe–Fe pairs that are opposed: this order (2/3 at 7.29 Å), −13.3; half at 7.29 Å, −10.0; parallel, 0. With each relaxed and with the full k-points, this state lies 12.7 meV per Fe below parallel spins.", "Band gap (rVV10): 0.72 eV, direct. That is in the zone of the magnetic cell, which is twice as large as the crystal's primitive cell and folds its bands."]}, "run_times": {"this_calculation": ["VASP, rVV10 single point, 11 runs (10 atoms): from 29 s (16 k-points, spin-polarised, light settings) to 1.8 min (6×6×6 k-mesh, spin-polarised) on 16 vCPUs, summing to 13 min.", "VASP, rVV10 single point, 9 runs (spin-polarised): from 89 s (20 atoms, 32 k-points, light settings) to 5.4 min (40 atoms, 16 k-points, light settings) on 32 vCPUs, summing to 23 min.", "The learned potential PET-OMat, finite-difference Hessian to precondition DFT's relaxation, 5 runs: from 10 s to 13 s (both of those: 10 atoms) on 4 vCPUs (AMD EPYC), summing to 55 s.", "VASP, rVV10 relaxation, 4 runs (10 atoms, spin-polarised): from 3.5 min (5×5×5 k-mesh, 3 steps) to 16 min (75 k-points, 4 steps) on 16 vCPUs, summing to 40 min.", "VASP, rVV10 relaxation (20 atoms, 36 k-points, spin-polarised, 5 steps): 11 min on 32 vCPUs (AMD EPYC).", "VASP, rVV10 single point with band energies (20 atoms, 36 k-points, bands at 61 k-points, spin-polarised): 14 min on 32 vCPUs (AMD EPYC).", "Together these used 40 vCPU-hours."]}}